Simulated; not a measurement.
{"formula": "Y3ScCSb2", "space_group": "Immm", "property": "a calculation that gave no result", "of": {"calculation": "magnetocrystalline anisotropy", "settings": {"functional": "r2SCAN", "self-consistent": false}}, "method": {"name": "magnetocrystalline anisotropy, for the crystal as relaxed in r²SCAN", "program": "dft"}, "caution": "The crystal's structure or ground state is in some doubt; see the notes after the results.", "structure": {"cell": {"a": 4.505, "b": 4.737, "c": 15.851}, "sites": [["Y", "2a", 0, 0, 0], ["Y", "4j", 0.5, 0, 0.3399], ["Sc", "2c", 0.5, 0.5, 0], ["C", "2d", 0.5, 0, 0.5], ["Sb", "4j", 0.5, 0, 0.1412]], "relaxed_in": "r²SCAN", "starting_structure": "a calculated one from the Alexandria database"}, "ground_state": {"method": "r²SCAN", "program": "dft", "energy_above_hull_meV_per_atom": 24, "magnetic_order": "ferromagnetic"}, "notes_on_the_results": {"notes": ["The anisotropy is not settled, since the spins' response to spin–orbit coupling could not be solved.", "The remaining notes are on the crystal's structure and ground state.", "DFT often gives a metal weak moments that the real one lacks, so this one's may not be real."]}, "run_times": {"this_calculation": ["r²SCAN single point with force-theorem magnetic anisotropy, stopped by an error (7 atoms, 243 k-points, spin-polarised): 35 s on 16 vCPUs (AMD EPYC)."]}}